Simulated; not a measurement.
{"formula": "ZnSe", "space_group": "F-43m", "property": "band gap under pressure", "method": {"name": "r²SCAN, from cells of slightly less and more volume with the shape and atoms relaxed, at 0 K", "program": "dft", "known_error": "In our tests of r²SCAN on nine mostly stiff crystals without moments, the gap's dE/d ln V was on average 1.0 eV from the measured one and its dE/dP 7 meV per GPa, though a soft crystal's error per GPa can be many times that."}, "notes": ["The remaining notes are on the crystal's structure and ground state.", "The gap in r²SCAN is typically 20 to 30% too narrow, by our tests."], "structure": {"cell": {"a": 5.666}, "sites": [["Zn", "4a", 0, 0, 0], ["Se", "4c", 0.25, 0.25, 0.25]], "relaxed_in": "r²SCAN", "starting_structure": "a measured one from the Crystallography Open Database"}, "values": {"gap_slope_with_pressure_meV_per_GPa": 65.9, "gap_slope_with_log_volume_eV": -4.29, "least_direct_gap_slope_with_log_volume_eV": -4.29, "hydrostatic_bulk_modulus_GPa": 65.2}, "measured": ["The measured bulk modulus is 62.4 GPa (quoted by Toher et al., arXiv:1611.05714, 2016).", "Crystals usually soften as they warm, so a modulus that is measured at room temperature tends to lie below the true one at 0 K.", "Measured: bulk modulus 64.9 GPa (polycrystal, ultrasonic pulse-echo overlap).", "Measured: bulk modulus 64 GPa.", "Measured: bulk modulus 59 GPa (polycrystal, 298 K).", "Measured: pressure slope of the gap 71.7 meV/GPa (zinc-blende, 298 K, direct gap, linear coefficient of quadratic fit, optical absorption).", "Measured: pressure slope of the gap 70 meV/GPa (direct gap E0).", "Measured: pressure slope of the gap 70 meV/GPa (zincblende)."], "ground_state": {"method": "r²SCAN", "program": "dft", "energy_above_hull_meV_per_atom": 0, "band_gap_eV": 1.86, "magnetic_order": "none"}, "notes_on_the_results": {"notes": ["With 2% less and more volume (steps of 0.02 in ln V), and the shape and atoms relaxed, the pressure changes by +1.36 and −1.25 GPa, which is a bulk modulus of 65.2 GPa.", "The r²SCAN gap changes by +86 meV when squeezed and by −85 meV when stretched, so dE/d ln V is −4.29 eV and dE/dP is 65.9 meV per GPa.", "The gap stays direct, so the least direct gap has nearly the same slope."]}, "run_times": {"this_property": ["r²SCAN relaxation in a fixed cell, 3 runs (2 atoms, 9×9×9 k-mesh, 1 step): 3 to 6 s each on 4 vCPUs, summing to 14 s.", "r²SCAN single point with band energies, 3 runs (2 atoms, 6×6×6 k-mesh, bands at 32 k-points): 2 s each on 4 vCPUs (AMD EPYC), summing to 6 s.", "Together these used 80 vCPU-seconds."]}}